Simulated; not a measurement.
{"formula": "BaCaTi2O6", "space_group": "Amm2", "property": "effective masses", "method": {"name": "r²SCAN without spin–orbit coupling or phonons, as the bare bands' conductivity masses, averaged over each edge's carriers at 300 K", "program": "The DFT code and BoltzTraP2 26.3.1", "known_error": "In our tests against HSE06 with spin–orbit coupling, r²SCAN's mean masses were 8% off for the electrons of 12 semiconductors and 13% off for the holes of nine, which were mostly too light."}, "notes": ["A carrier's mass is the harmonic mean over directions.", "The distance to the next band is the least at one k-point, among the states within 0.1 eV of the edge.", "Values are capped at 50 mₑ. A heavier mass is only rough, and the interpolation's noise can make it far too light.", "Coordinates of k are in the reciprocal axes of the conventional cell.", "The remaining notes are on the crystal's structure and ground state.", "The gap in r²SCAN is typically 20 to 30% too narrow, by our tests."], "values": {"electron_mass_mₑ": 0.85, "electron_masses_by_direction_mₑ": {"along a": 0.57, "along b": 0.58, "along c": 31}, "electron_density_of_states_mass_mₑ": 1.8, "effective_density_of_conduction_states_at_300_K_per_cm3": 6.3e+19, "conduction_bottom_at": "Γ", "distance_to_the_next_conduction_band_eV": 1.08, "hole_mass_mₑ": 1.5, "hole_masses_by_direction_mₑ": {"along a": 0.97, "along b": 1.1, "along c": "over 50"}, "hole_density_of_states_mass_mₑ": 3.3, "effective_density_of_valence_states_at_300_K_per_cm3": 1.5e+20, "valence_top_at": "zone-boundary point k = (0.5, 0, 0)", "distance_to_the_next_valence_band_eV": 0.61}, "structure": {"cell": {"a": 3.828, "b": 7.652, "c": 8.689}, "sites": [["Ba", "2a", 0, 0, 0], ["Ca", "2a", 0, 0, 0.4378], ["Ti", "4e", 0.5, 0.2386, 0.7302], ["O", "2b", 0.5, 0, 0.2481], ["O", "2b", 0.5, 0, 0.7929], ["O", "4d", 0, 0.2444, 0.271], ["O", "4e", 0.5, 0.213, 0.5264]], "relaxed_in": "r²SCAN", "starting_structure": "a calculated one, made by putting other elements into a structure from the Materials Project or the Crystallography Open Database and relaxing it with the learned potential PET-OMat"}, "ground_state": {"method": "r²SCAN", "program": "dft", "energy_above_hull_meV_per_atom": 31, "magnetic_order": "none"}, "notes_on_the_results": {"notes": ["Holes, whose edge lies at the zone-boundary point k = (0.5, 0, 0): 0.97 mₑ along a, 1.07 along b and 130 along c, with a harmonic mean of 1.52. Their density-of-states mass, with all bands and valleys, is 3.29 mₑ. At the edge's own wavevector, the next band lies 0.80 eV lower. Among the states within 0.1 eV of the edge, that vertical distance falls to about 0.61 eV."]}, "run_times": {"this_property": ["r²SCAN single point with band energies (10 atoms, 72 k-points, bands at 74 k-points): 14 s on 4 vCPUs (AMD EPYC).", "r²SCAN single point with band energies, 4 runs (10 atoms, 72 k-points): from 8 s (bands at 249 k-points) to 15 s (bands at 320 k-points) on 16 vCPUs (AMD EPYC), summing to 42 s.", "BoltzTraP2, band interpolation and Boltzmann transport (10 atoms, 2 bands, 567 irreducible k-points): 4 s on 4 vCPUs (Intel Xeon).", "Together these used 12 vCPU-minutes."]}}